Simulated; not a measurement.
{"formula": "Sr6Ag5Au", "space_group": "Cmmm", "property": "optical response and colour of a metal", "method": {"name": "r²SCAN", "program": "dft", "known_error": "In our tests on 21 metals, its reflectance near 633 nm missed the measured one by 4 percentage points in the median, but by 19 to 28 in copper, TiN and AuAl₂, and in an earlier test by 38 in VN."}, "notes": ["The spectrum is that of independent particles, without local fields or spin–orbit coupling. The free electrons' damping isn't calculated, but taken as 0.1 eV. The transitions between bands are smeared by 0.1 eV, and their lifetimes, which would smooth peaks and dips, are left out.", "A reflectance is a flat surface's at normal incidence, and the colour is that of its mirror reflection in daylight. They and ε are means over polarisations. The film is free-standing and has that mean ε, and the sunlight is AM1.5G. The sphere is far smaller than the wavelength, and a value for a range is a mean over photon energy. The dip is the lowest clear local minimum from 390 to 750 nm, and its place is only rough.", "r²SCAN puts the filled d bands of Ag too high, so any transitions from them begin too low, in a true metal by some tenths of an eV.", "The lowest plasmon is taken as the first energy at which ε₁ rises through zero with an ε₂ under 2, or under 5 if that zero is sharp. The strongest peak of energy loss can lie far higher. Over 8 eV ε₁ often grazes zero, so the plasmon can be many eV wide, and another zero could have counted. Its energy hasn't been tested against measurement."], "values": {"unscreened_plasma_energy_of_free_electrons_eV": 5.23, "least_unscreened_plasma_energy_over_polarisations_eV": 5.16, "polarisation_of_plasmon_and_onset": "none, as they are those of the mean ε", "lowest_plasmon_eV": 9.84, "interband_onset_eV": null, "reflectance_percent": {"450 nm": 52, "550 nm": 42, "633 nm": 37, "650 nm": 37}, "permittivity_at_633_nm": {"ε1": 0.18, "ε2": 7.4}, "dip_in_reflectance": {"wavelength_nm": 630, "reflectance_percent": 37}, "interband_ε2": {"0.5 eV": 6.4, "0.75 eV": 2.4, "1 eV": 2.5, "1.25 eV": 2.7, "1.5 eV": 3.7, "2 eV": 7.4, "3 eV": 5.6, "5 eV": 4.0}, "colour_CIELAB": {"L*": 71, "a*": -2, "b*": -11, "C*": 11}, "sunlight_absorbed_by_an_opaque_piece_percent": 39, "daylight_through_a_10_nm_film_percent": 42, "width_of_hyperbolic_range_eV": 0.0, "absorption_of_a_small_sphere_in_water_um2_per_um3": {"400 to 700 nm": 32, "700 to 1350 nm": 15}, "mean_interband_ε2_from_800_to_2500_nm": 3.0}, "structure": {"cell": {"a": 5.497, "b": 16.511, "c": 7.721}, "sites": [["Sr", "4k", 0, 0, 0.2555], ["Sr", "8n", 0, 0.3359, 0.2521], ["Ag", "2b", 0.5, 0, 0], ["Ag", "4i", 0, 0.1668, 0], ["Ag", "4j", 0, 0.1713, 0.5], ["Au", "2c", 0.5, 0, 0.5]], "relaxed_in": "r²SCAN", "starting_structure": "a calculated one from the Alexandria database"}, "ground_state": {"method": "r²SCAN", "program": "dft", "energy_above_hull_meV_per_atom": 60, "magnetic_order": "none"}, "notes_on_the_results": {"notes": ["The free electrons' plasma energy is 5.23 eV (5.2 along a, 5.2 along b and 5.3 along c). The mean ε₁ first rises through zero at 1.93 eV, but with an ε₂ of 7.3 that is too damped to count as a plasmon. The lowest zero that is sharp, or has little loss, is the plasmon at 9.84 eV. By axis, the lowest plasmons are: 4.20 eV (a zero at 1.90 eV is too damped) along a, none under 8 eV (a zero at 1.99 eV is too damped) along b and none under 8 eV (a zero at 1.90 eV is too damped) along c.", "Up to 8 eV, the mean ε₂ of the transitions between bands has local peaks of 10 at 2.4 eV and 4.0 at 4.9 eV. It is already over 1 at 0.3 eV, the lowest energy that is looked at, so no onset is given. A clear window, in which it stays under 1 just above the plasmon, is looked for only where the plasmon lies under 5 eV.", "At 633 nm, by axis, ε is 0.51 + 7.2i along a, −0.28 + 7.1i along b and 0.30 + 8.0i along c. Depending on the polarisation, it reflects 35% along a, 37% along b and 38% along c, a contrast of 2 points by the unrounded values.", "Between 0.5 and 5 eV, a small sphere of it in water absorbs with its most prominent peak at 3.76 eV, where its cross-section for each volume is 99 μm² per μm³ and ε is −1.9 + 3.0i for the polarisation that absorbs most. The sphere's plasmon needs ε₁ near −3.5 and a small ε₂.", "From 5.95 eV to 6.22 eV, ε₁ is negative for one polarisation and positive for another, and that is the widest of several such stretches. But to count as hyperbolic it has to be larger in size than ε₂ in both, and no such range is 0.05 eV wide. Within that stretch it comes nearest at 6.15 eV, where ε is 0.04 + 2.7i along a, 0.03 + 2.6i along b and −0.04 + 2.6i along c."]}, "run_times": {"this_property": ["r²SCAN single point with independent-particle optics (12 atoms, 200 k-points, 100-point k-mesh for the optics, 215 bands, k·p interpolation between the k-points): 2.7 min on 4 vCPUs (AMD EPYC)."]}}